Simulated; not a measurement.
{"formula": "VPt", "space_group": "P4/mmm", "property": "plasma frequency and Fermi velocity", "method": {"name": "r²SCAN", "program": "The DFT code and BoltzTraP2 26.3.1", "known_error": "In our tests on 28 metals, its plasma frequencies missed the measured ones by 13% in the median and were mostly too high, most of all in the magnets Fe and FeSn, at 1.7 and 2.6 times the measured."}, "notes": ["BoltzTraP2 interpolated the bands from 800 irreducible k-points. The sums over the Fermi surface are at 300 K, without spin–orbit coupling. The plasma frequency is Drude's, unscreened. All electrons are taken to have one mean free path λ, which isn't calculated. Correlations that make electrons heavier are left out.", "These are the figures of the magnetic order that is given, and can change much with that order.", "The remaining notes are on the crystal's structure and ground state.", "A real form can lie above another if it is made at high pressure or temperature. DFT can also misrank two forms, as r²SCAN puts rutile above anatase, and hcp Co above bcc.", "r²SCAN can give a metal moments that are too large, or that the real one lacks, and can choose the wrong order."], "caution": "The crystal's structure or ground state is in some doubt; see the notes after the results.", "structure": {"cell": {"a": 2.706, "c": 3.878}, "sites": [["V", "1a", 0, 0, 0], ["Pt", "1d", 0.5, 0.5, 0.5]], "relaxed_in": "r²SCAN", "starting_structure": "a measured one from the Crystallography Open Database"}, "values": {"plasma_frequency_eV": 4.82, "rms_fermi_velocity_1e5_m_per_s": 4.52, "resistivity_times_mean_free_path_1e-16_ohm_m2": 10.2, "lowest_plasma_frequency_eV": 4.52, "highest_plasma_frequency_eV": 5.37, "resistivity_times_mean_free_path_along_best_axis_1e-16_ohm_m2": 9.44, "resistivity_times_mean_free_path_along_worst_axis_1e-16_ohm_m2": 10.6}, "ground_state": {"method": "r²SCAN", "program": "dft", "energy_above_hull_meV_per_atom": 41, "magnetic_order": "antiferromagnetic"}, "notes_on_the_results": {"notes": ["The plasma frequency is 4.52 eV in the ab plane and 5.37 along c, with a root mean square of 4.82.", "The resistivity times λ is 10.6 × 10⁻¹⁶ Ω m² in the ab plane and 9.44 along c, with a harmonic mean of 10.2.", "The remaining notes are on the crystal's structure and ground state.", "The crystal lies 41 meV per atom above another structure of this formula, one from the Materials Project in space group Pmma."]}, "run_times": {"this_property": ["r²SCAN single point with band energies (4 atoms, 3,456 k-points, bands at 135 k-points, spin-polarised): 35 s on 4 vCPUs (AMD EPYC).", "r²SCAN single point with band energies, 4 runs (4 atoms, 3,456 k-points, spin-polarised): from 9 s to 19 s (both of those: bands at 320 k-points) on 16 vCPUs, summing to 51 s.", "BoltzTraP2, band interpolation and Boltzmann transport, 3 runs (4 atoms, 12 bands): from 16 s (135 irreducible k-points) to 22 s (800 irreducible k-points) on 4 vCPUs (AMD EPYC), summing to 56 s.", "Together these used 20 vCPU-minutes."]}}